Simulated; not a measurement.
{"formula": "Hf2Pd5Pt", "space_group": "Pbam", "property": "electric field gradients and quadrupole couplings", "method": {"name": "r²SCAN", "program": "our DFT code", "known_error": "These runs use's own PAW data, which differ from the ground state's."}, "notes": ["The gradients are for atoms at rest. Vzz is the tensor's principal value of largest size. A coupling is the size of eQVzz/h, for the isotope's tabulated quadrupole moment Q (Stone, IAEA, INDC(NDS)-0833, 2021). A site's number counts its element's sites in the structure's order.", "Spin–orbit coupling is left out, which can move the gradients at and beside Hf and Pt. In our tests it moved some heavy elements' by next to nothing, and Bi's in Bi₂Se₃ by over half.", "We haven't compared a gradient at Pt with measurement, so the known error doesn't cover it."], "caution": "Some of these results are doubtful; see the notes after them.", "structure": {"cell": {"a": 5.64, "b": 11.287, "c": 3.977}, "sites": [["Hf", "4g", 0.2458, 0.3758, 0], ["Pd", "2b", 0, 0, 0.5], ["Pd", "4g", 0.2461, 0.1261, 0], ["Pd", "4h", 0.0041, 0.7499, 0.5], ["Pt", "2d", 0, 0.5, 0.5]], "relaxed_in": "r²SCAN", "starting_structure": "a calculated one from the Alexandria database"}, "values": {"sites": {"Hf": {"Vzz_1e21_V_per_m2": 2.03, "asymmetry": 0.19, "isotope": "177Hf", "quadrupole_coupling_size_MHz": 165, "highest_NQR_line_MHz": 35.2}, "Pd1": {"Vzz_1e21_V_per_m2": -8.25, "asymmetry": 0.16, "isotope": "105Pd", "quadrupole_coupling_size_MHz": 132, "highest_NQR_line_MHz": 39.3}, "Pd2": {"Vzz_1e21_V_per_m2": -8.38, "asymmetry": 0.12, "isotope": "105Pd", "quadrupole_coupling_size_MHz": 134, "highest_NQR_line_MHz": 40.0}, "Pd3": {"Vzz_1e21_V_per_m2": -8.63, "asymmetry": 0.03, "isotope": "105Pd", "quadrupole_coupling_size_MHz": 138, "highest_NQR_line_MHz": 41.3}, "Pt": {"Vzz_1e21_V_per_m2": -16.5, "asymmetry": 0.13, "Vzz_axis": "at 90° to its shortest bond (to Hf)"}}}, "ground_state": {"method": "r²SCAN", "program": "our DFT code", "energy_above_hull_meV_per_atom": 6, "magnetic_order": "none"}, "notes_on_the_results": {"notes": ["Among the atoms of Pt, Vzz lies along 2 different directions.", "By Löwdin's projections in our DFT code, Pt's d orbitals hold 8.99 electrons, and dxy + dx²−y² − (dxz + dyz)/2 − dz² is −0.07, with z along the axis of Vzz. These counts move charge from anions to cations, so they compare only between sites with like neighbours, and to about 0.03 electron. A positive imbalance makes Vzz more positive, but uneven p orbitals, which aren't counted, often outweigh it.", "The gradient at Pd1, Pd2, Pd3 and Pt is what is left of large parts that cancel. In our repeats of gradients over 0.3 × 10²¹ V/m² that passed our other checks, our DFT code's and VASP's sizes differed by over a quarter at 3 of 36 sites of Pd.", "At Hf, Pd1, Pd2 and Pd3, a coarser mesh of k-points may change the gradient by up to a quarter, or by 0.04 × 10²¹ V/m² where it is small."]}, "run_times": {"this_property": ["Our DFT code, r²SCAN single point with electric field gradients (16 atoms, 704 k-points): 4.7 min on 4 vCPUs (Intel Xeon).", "Our DFT code, r²SCAN single point with electric field gradients on a coarser k-mesh as a check (16 atoms, 378 k-points): 2.6 min on 4 vCPUs (Intel Xeon).", "Our DFT code, r²SCAN single point (16 atoms, 378 k-points): 53 s on 16 vCPUs (Intel Xeon).", "Together these used 43 vCPU-minutes."]}}